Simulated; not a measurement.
{"material": "amorphous Si₆₀B₄₀ oxide", "family": "silicate glasses and oxynitrides", "design": {"base": "Si", "second": "B", "second_percent": 40, "third": null, "third_percent": 0, "fourth": null, "fourth_percent": 0, "nitrogen": 0}, "nominal_atomic_percent": {"B": 14.29, "O": 64.29, "Si": 21.43}, "method": "One cell of this glass, which learned potentials quenched from the melt and DFT then relaxed. One cell's values scatter about the glass's. Springs kept the hot anions from pairing. So fast a quench leaves more disorder than a real glass has, and the composition may really crystallise or unmix. VASP then calculated the cells in r²SCAN+rVV10 at one k-point, without spin. A cell counts as relaxed if no force is over 0.15 eV/Å. A learned potential proposes how the ions follow a strain or a field, and directions in which it slides are pinned. That can leave one cell's modulus a fifth too high. The moduli are Voigt's averages, an upper bound. Neighbours are counted within 1.32 times the cation's usual distance to its three nearest anions, and their means are over the cations. The mean bond length averages each kind of bond's median. The formation energy is from the elements' crystals and molecules, whose runs had their own cutoff and k-meshes, with no correction. The electrons' responses are plain r²SCAN's. The spectrum is of independent electrons on a finer mesh, with the empty bands raised by HSE06's shift. Tauc's line is fitted where α is 30,000 to 200,000 per cm, and no gap is given where it ends well below the cells' lowest transitions. The index is at 633 nm, from ε∞ in a finite field, with that spectrum's dispersion.", "check_against_measurements": {"summary": "Against measurements on dense films and bulk glasses of oxides and oxynitrides, this method's mean error, and its root-mean-square error in a change, were: density 1% low and 5% (45 cases); Young's modulus 18% low and 21% (29 cases); index 1% high and 3% (34 cases); dielectric constant κ 3% low and 37% (76 cases); Tauc gap 13% low and 23% (31 cases, and 1 with no value). Over amorphous materials of all sorts, they were 1% high and 2% for 50 bond lengths, and 1% high and 13% for 53 coordination numbers. No formation energy or thermal conductivity was compared.", "properties": {"density": {"bar": "met", "least_change_taken_as_resolved": "12%"}, "Young's modulus": {"bar": "missed, with an error in a change of 21% (23% among films), against a bar of 11% and 64% for predicting no change", "least_change_taken_as_resolved": "26%"}, "refractive index": {"bar": "missed, with an error in a change of 4.1% among films, against a bar of 3.5% and 19% for predicting no change", "least_change_taken_as_resolved": "7%"}, "dielectric constant κ": {"bar": "missed, with an error in a change of 37% (45% among films), against a bar of 15% and 90% for predicting no change", "least_change_taken_as_resolved": "57%"}, "Tauc gap": {"bar": "missed, with an error in a change of 23%, against a bar of 9% and 39% for predicting no change", "least_change_taken_as_resolved": "26%"}, "mean bond length": {"bar": "missed, with an error in a change of 2.7% among films, against a bar of 2% and 22% for predicting no change", "least_change_taken_as_resolved": "4%"}, "mean coordination number": {"bar": "missed, with an error in a change of 13% (15% among films), against a bar of 10% and 69% for predicting no change", "least_change_taken_as_resolved": "17%"}}}, "atoms_in_the_cell": {"B": 14, "O": 63, "Si": 21}, "density_g_per_cm3": 2.023, "youngs_modulus_gpa": 41.285, "mean_coordination": 3.571, "mean_bond_length_angstrom": 1.536, "formation_energy_ev_per_atom": -2.798, "bulk_modulus_gpa": 21.79, "shear_modulus_gpa": 17.431, "failures": [], "structure_from_the_learned_potential": {"cubic_cell_side_angstrom": 11.241, "positions_angstrom": {"B": [[11.016, 10.268, 7.17], [9.458, 6.718, 5.767], [0.224, 4.781, 0.188], [9.413, 3.157, 2.569], [3.094, 4.678, 10.492], [5.228, 4.454, 3.821], [5.103, 9.831, 0.479], [4.104, 2.546, 10.188], [10.245, 0.249, 10.569], [1.271, 10.828, 10.195], [9.777, 4.291, 6.197], [5.031, 9.824, 9.392], [8.452, 7.711, 10.491], [1.882, 9.404, 6.323]], "O": [[8.419, 6.345, 10.524], [6.872, 9.529, 3.91], [2.599, 8.838, 7.304], [8.469, 6.444, 2.674], [6.969, 3.103, 7.727], [9.974, 3.292, 6.861], [10.682, 9.076, 7.788], [7.516, 0.708, 6.932], [2.998, 1.006, 7.209], [0.135, 0.215, 9.799], [5.484, 3.152, 3.464], [0.715, 4.452, 1.436], [6.842, 0.921, 3.402], [8.069, 3.218, 2.781], [6.205, 5.393, 3.631], [9.961, 10.395, 0.091], [4.058, 4.808, 4.408], [2.359, 10.098, 2.616], [1.502, 4.465, 4.007], [6.095, 7.557, 2.268], [5.706, 10.035, 1.675], [9.861, 2.517, 1.462], [2.119, 9.077, 5.022], [11.079, 6.286, 3.057], [3.727, 3.59, 11.0], [3.61, 11.228, 4.782], [8.239, 3.679, 10.903], [8.488, 10.611, 2.145], [9.486, 1.383, 10.468], [4.562, 8.588, 9.084], [0.442, 6.04, 10.921], [8.212, 9.47, 6.955], [4.673, 4.191, 7.755], [1.775, 7.96, 1.015], [4.357, 8.894, 3.721], [3.634, 6.56, 7.82], [6.405, 4.966, 9.613], [0.971, 10.389, 6.565], [9.616, 5.375, 5.47], [8.297, 8.441, 0.401], [10.056, 8.574, 2.255], [2.09, 7.713, 9.649], [9.194, 7.034, 7.058], [5.765, 10.01, 10.545], [3.004, 5.8, 0.017], [2.419, 4.633, 6.485], [1.407, 10.463, 0.253], [5.236, 1.683, 6.12], [2.927, 2.479, 5.036], [7.423, 2.747, 5.217], [10.298, 3.776, 3.393], [4.741, 10.913, 8.618], [2.24, 10.617, 9.258], [10.796, 3.855, 10.678], [3.222, 1.59, 9.831], [8.65, 8.354, 9.312], [5.37, 2.526, 9.686], [3.795, 9.447, 0.434], [6.708, 5.352, 1.012], [10.1, 0.025, 7.024], [9.579, 7.62, 4.752], [8.779, 11.017, 4.796], [2.552, 4.627, 9.21]], "Si": [[1.82, 6.901, 11.026], [7.455, 5.089, 10.844], [0.306, 4.739, 2.979], [5.885, 3.728, 8.72], [5.735, 8.975, 2.91], [7.76, 10.839, 3.559], [9.6, 2.843, 11.14], [9.166, 8.478, 7.801], [6.954, 2.502, 3.687], [3.278, 5.001, 7.799], [2.719, 4.076, 4.983], [2.337, 9.482, 1.126], [6.765, 2.056, 6.519], [3.111, 9.87, 4.036], [3.709, 1.276, 5.769], [6.899, 6.169, 2.395], [9.794, 7.247, 3.158], [3.314, 0.435, 8.677], [9.208, 9.52, 1.213], [8.641, 10.945, 6.414], [3.198, 7.952, 8.486]]}}, "structure_relaxed_by_dft": {"cubic_cell_side_angstrom": 11.281, "positions_angstrom": {"B": [[11.049, 10.315, 7.21], [9.467, 6.733, 5.793], [0.231, 4.807, 0.195], [9.458, 3.176, 2.585], [3.106, 4.702, 10.52], [5.256, 4.458, 3.821], [5.133, 9.856, 0.478], [4.103, 2.561, 10.205], [10.28, 0.247, 10.621], [1.268, 10.86, 10.226], [9.772, 4.299, 6.24], [5.042, 9.851, 9.426], [8.479, 7.745, 10.53], [1.89, 9.457, 6.351]], "O": [[8.437, 6.378, 10.569], [6.886, 9.574, 3.934], [2.612, 8.893, 7.333], [8.505, 6.444, 2.673], [6.984, 3.112, 7.749], [9.989, 3.29, 6.883], [10.715, 9.122, 7.832], [7.538, 0.71, 6.952], [3.018, 0.983, 7.223], [0.119, 0.186, 9.829], [5.52, 3.155, 3.459], [0.719, 4.488, 1.447], [6.883, 0.92, 3.425], [8.114, 3.217, 2.81], [6.231, 5.4, 3.624], [9.995, 10.444, 0.12], [4.086, 4.803, 4.422], [2.368, 10.132, 2.623], [1.523, 4.467, 4.016], [6.138, 7.584, 2.299], [5.744, 10.047, 1.676], [9.9, 2.542, 1.47], [2.138, 9.135, 5.046], [11.124, 6.304, 3.084], [3.724, 3.604, 11.023], [3.632, 11.274, 4.784], [8.291, 3.712, 10.954], [8.523, 10.625, 2.178], [9.537, 1.396, 10.524], [4.572, 8.617, 9.101], [0.454, 6.069, 10.965], [8.25, 9.51, 6.987], [4.698, 4.235, 7.789], [1.794, 8.002, 1.002], [4.371, 8.938, 3.719], [3.62, 6.594, 7.824], [6.435, 4.969, 9.654], [0.96, 10.426, 6.592], [9.589, 5.381, 5.514], [8.329, 8.483, 0.398], [10.083, 8.583, 2.262], [2.101, 7.744, 9.674], [9.236, 7.075, 7.085], [5.789, 10.016, 10.578], [3.012, 5.83, 0.004], [2.444, 4.638, 6.501], [1.419, 10.507, 0.249], [5.255, 1.68, 6.146], [2.949, 2.486, 5.063], [7.435, 2.755, 5.237], [10.346, 3.805, 3.404], [4.744, 10.951, 8.668], [2.24, 10.66, 9.288], [10.845, 3.874, 10.729], [3.222, 1.603, 9.841], [8.682, 8.382, 9.346], [5.37, 2.54, 9.696], [3.813, 9.506, 0.44], [6.732, 5.38, 1.009], [10.127, 0.031, 7.065], [9.594, 7.623, 4.762], [8.809, 11.049, 4.827], [2.572, 4.661, 9.232]], "Si": [[1.831, 6.938, 11.057], [7.487, 5.111, 10.883], [0.322, 4.758, 2.996], [5.908, 3.745, 8.745], [5.761, 9.005, 2.925], [7.793, 10.873, 3.588], [9.645, 2.861, 11.185], [9.202, 8.514, 7.838], [6.988, 2.505, 3.7], [3.292, 5.028, 7.818], [2.742, 4.084, 4.996], [2.351, 9.529, 1.124], [6.785, 2.06, 6.542], [3.123, 9.913, 4.045], [3.728, 1.273, 5.787], [6.929, 6.185, 2.399], [9.825, 7.255, 3.168], [3.316, 0.432, 8.703], [9.24, 9.548, 1.226], [8.672, 10.99, 6.447], [3.204, 7.987, 8.503]]}}, "run_times": ["melt and quench on the learned potential PET-MAD-S 1.6 (with VASP's single points, to correct its pressure), 4 runs (98 atoms): 6,847 to 7,522 s each on 4 vCPUs (AMD EPYC).", "r²SCAN+rVV10 relaxation in VASP, 6 runs (98 atoms): 209 to 613 s each on 16 vCPUs (AMD EPYC, Intel Xeon).", "r²SCAN response to a field in VASP, 4 runs (98 atoms): 693 to 1,427 s each on 16 vCPUs (AMD EPYC, Intel Xeon).", "r²SCAN response to a field in VASP (again, by damped steps, as the Born charges had missed their sum rule), 3 runs (98 atoms): 842 to 2,381 s each on 16 vCPUs (AMD EPYC, Intel Xeon).", "r²SCAN+rVV10 force constants in VASP, 4 runs (98 atoms): 321 to 613 s each on 16 vCPUs (AMD EPYC, Intel Xeon).", "r²SCAN+rVV10 elastic constants in VASP, 5 runs (98 atoms): 634 to 818 s each on 16 vCPUs (AMD EPYC, Intel Xeon).", "HSE06 levels in VASP, 4 runs (98 atoms): 84 to 139 s each on 16 vCPUs (AMD EPYC, Intel Xeon).", "r²SCAN optical spectrum in VASP, 4 runs (98 atoms): 345 to 587 s each on 16 vCPUs (AMD EPYC, Intel Xeon).", "melt and quench on the learned potential PET-MAD-S 1.6, 2 runs (98 atoms): 8,345 to 8,552 s each on 4 vCPUs (AMD EPYC).", "r²SCAN+rVV10 elastic constants in VASP, with no result: 1,055 s on 16 vCPUs (AMD EPYC)."]}